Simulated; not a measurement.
{"formula": "Na2LiInF6", "space_group": "P2_1/c", "property": "relaxed structure and formation energy", "method": {"name": "r²SCAN", "program": "dft", "known_error": "On oxides and halides in our tests, it missed measured formation enthalpies by 0.07 eV per atom and volumes by 1% on average. Its competing phases and elements may have used any of our builds. Put on one zero, their energies agreed within 0.13 meV per atom in nine of ten, but about one magnetic run in fifty ended in another state."}, "notes": ["A learned potential took the relaxation's first steps, and DFT finished it. No distortion of lower symmetry was looked for, except any that an order of spins or orbitals brings, so the crystal may be unstable against one.", "The hull is built from a list of measured and predicted phases of these elements, in the same method. Most of those were relaxed by a learned potential and then loosely by DFT, which in a few left the potential's cell as it was.", "A label such as F1 counts that element's sites, in the structure's order.", "The formation energy is relative to bcc Na, bcc Li, tetragonal In and F₂ molecules.", "The gap of a halide in r²SCAN is typically 25 to 35% too narrow, by our tests."], "values": {"formation_energy_eV_per_atom": -2.969, "energy_above_hull_meV_per_atom": 14, "cohesive_energy_eV_per_atom": 4.11, "band_gap_eV": 6.33, "gap_is_direct": false, "least_direct_gap_eV": 6.35, "density_g_per_cm3": 3.9, "volume_Å3_per_atom": 12.0, "magnetic_order": "none", "dimensions_of_bonding": 3, "is_polar": false, "nearest_neighbours_Å": {"Li–F": 2.02, "In–F": 2.08, "Na–F": 2.27}, "neighbours": {"Na": "8 F at 2.27 to 2.94 Å [1 more F at 3.28 Å]", "Li": "6 F (2 at 2.02, 2 at 2.03 and 2 at 2.11 Å) [LiF₆ octahedron, angles 86 to 94°]", "In": "6 F at 2.08 Å [InF₆ octahedron]", "F1": "1 Li at 2.02 Å, 1 In at 2.08 Å and 3 Na (1 at 2.30, 1 at 2.53 and 1 at 2.75 Å)", "F2": "1 Li at 2.03 Å, 1 In at 2.08 Å and 3 Na (1 at 2.28, 1 at 2.48 and 1 at 2.94 Å)", "F3": "1 In at 2.08 Å, 1 Li at 2.11 Å and 2 Na at 2.27 and 2.33 Å"}, "shortest_distances_of_other_pairs_Å": {"Na–Li": 3.13, "Na–In": 3.19, "Na–Na": 3.72, "Li–In": 3.9}, "lowest_mixture_of_other_formulas": [{"formula": "Na3Li3In2F12", "space_group": "Ia-3d", "share_of_atoms": 0.667, "formation_energy_eV_per_atom": -3.001, "structure_is_from": "the Materials Project"}, {"formula": "Na3InF6", "space_group": "P2_1/c", "share_of_atoms": 0.333, "formation_energy_eV_per_atom": -2.945, "structure_is_from": "the Materials Project"}], "energy_above_that_mixture_meV_per_atom": 14}, "structure": {"cell": {"a": 5.409, "b": 5.621, "c": 9.44, "beta": 123.28}, "sites": [["Na", "4e", 0.2204, 0.062, 0.7447], ["Li", "2a", 0, 0, 0], ["In", "2d", 0.5, 0, 0.5], ["F", "4e", 0.1341, 0.2026, 0.4416], ["F", "4e", 0.2352, 0.6994, 0.4344], ["F", "4e", 0.3703, 0.0479, 0.25]], "relaxed_in": "r²SCAN", "before_relaxation": {"source": "a calculated one from the Alexandria database", "space_group": "P2_1/c", "cell": {"a": 5.546, "b": 5.727, "c": 9.625, "beta": 123.61}, "sites": [["Na", "4e", 0.2235, 0.0579, 0.7444], ["Li", "2a", 0, 0, 0], ["In", "2d", 0.5, 0, 0.5], ["F", "4e", 0.1382, 0.2025, 0.4431], ["F", "4e", 0.2359, 0.7016, 0.4343], ["F", "4e", 0.3697, 0.0493, 0.2509]]}}, "notes_on_the_results": {"notes": ["Through its 8 F, Na shares faces with 1 Li and 1 In, edges with 4 Na, 2 Li and 2 In, and corners with 6 Na, 1 Li and 1 In. Through its 6 F, Li shares faces with 2 Na, edges with 4 Na, and corners with 2 Na and 6 In. Through its 6 F, In shares faces with 2 Na, edges with 4 Na, and corners with 2 Na and 6 Li.", "Another structure of this formula, one from the Materials Project in space group Fm-3m, lies 87 meV per atom above the crystal.", "No moments survive from a start with parallel spins.", "The band gap is indirect, from the zone-boundary point k = (0.5, 0, 0) to Γ. The least direct gap lies at Γ. Here k is in the reciprocal axes of the conventional cell."]}, "run_times": {"relaxation_and_ground_state": ["The learned potential PET-MAD, first guess at the structure, which DFT may not use (20 atoms): 18 s on 4 vCPUs (AMD EPYC).", "r²SCAN single point (20 atoms, 36 k-points, spin-polarised): 20 s on 4 vCPUs (Intel Xeon).", "r²SCAN single point (20 atoms, 168 k-points): 6 s on 16 vCPUs (Intel Xeon).", "r²SCAN relaxation (20 atoms, 36 k-points, 5 steps): 6 s on 16 vCPUs (Intel Xeon).", "r²SCAN single point with band energies (20 atoms, 36 k-points, bands at 99 k-points): 10 s on 16 vCPUs (Intel Xeon).", "r²SCAN single point with band energies (20 atoms, 36 k-points, bands at 33 k-points): 18 s on 4 vCPUs (Intel Xeon).", "Together these used 9.6 vCPU-minutes."]}}